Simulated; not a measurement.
{"formula": "TaNb5Te12", "space_group": "C2/m", "property": "electric field gradients and quadrupole couplings", "method": {"name": "r²SCAN+rVV10", "program": "dft", "known_error": "In our tests on 74 crystals, none a known magnet or with a U, 83 quadrupole couplings lay typically 10% from the measured ones, but small ones can be far off, and in four salts with nearly degenerate d orbitals Fe's Mössbauer splittings were mostly 1.6 to 3 times too large."}, "notes": ["The gradients are for atoms at rest. Vzz is the tensor's principal value of largest size. A coupling is the size of eQVzz/h, for the isotope's tabulated quadrupole moment Q (Stone, IAEA, INDC(NDS)-0833, 2021). A site's number counts its element's sites in the structure's order.", "Spin–orbit coupling is left out, which can move the gradients at and beside Ta and Te. In our tests it moved some heavy elements' by next to nothing, and Bi's in Bi₂Se₃ by over half.", "At Ta, Te1, Te2, Te3 and Te4, a coarser mesh of k-points may change the gradient by up to a quarter, or by 0.04 × 10²¹ V/m² where it is small.", "The gradients are those of the magnetic state, whose order, uneven filling of the orbitals or slight distortion can give a site a gradient or an asymmetry that the structure's symmetry forbids. Where it makes a site's atoms differ, the largest is given. An NQR line leaves out the hyperfine field of that order, which would split it."], "caution": "The crystal's structure or ground state is in some doubt; see the notes after the results.", "structure": {"cell": {"a": 6.393, "b": 11.056, "c": 14.142, "beta": 98.7}, "sites": [["Ta", "2a", 0, 0, 0], ["Nb", "2d", 0, 0.5, 0.5], ["Nb", "4g", 0, 0.3333, 0], ["Nb", "4h", 0, 0.1666, 0.5], ["Te", "4i", 0.2104, 0, 0.6302], ["Te", "4i", 0.3751, 0, 0.1297], ["Te", "8j", 0.1226, 0.1659, 0.8702], ["Te", "8j", 0.2104, 0.3333, 0.6302]], "relaxed_in": "r²SCAN+rVV10", "starting_structure": "a calculated one from the Alexandria database"}, "values": {"sites": {"Ta": {"Vzz_1e21_V_per_m2": -19.9, "asymmetry": 0.01, "isotope": "181Ta", "quadrupole_coupling_size_MHz": 1525, "highest_NQR_line_MHz": 327}, "Nb1": {"Vzz_1e21_V_per_m2": -7.91, "asymmetry": 0.0, "Vzz_axis": "at 49° to its shortest bond (to Te)", "isotope": "93Nb", "quadrupole_coupling_size_MHz": 61.2, "highest_NQR_line_MHz": 10.2}, "Nb2": {"Vzz_1e21_V_per_m2": -8.06, "asymmetry": 0.01, "Vzz_axis": "at 49° to its shortest bond (to Te)", "isotope": "93Nb", "quadrupole_coupling_size_MHz": 62.4, "highest_NQR_line_MHz": 10.4}, "Nb3": {"Vzz_1e21_V_per_m2": -7.91, "asymmetry": 0.01, "Vzz_axis": "at 49° to its shortest bond (to Te)", "isotope": "93Nb", "quadrupole_coupling_size_MHz": 61.2, "highest_NQR_line_MHz": 10.2}, "Te1": {"Vzz_1e21_V_per_m2": -12.5, "asymmetry": 0.01}, "Te2": {"Vzz_1e21_V_per_m2": -12.4, "asymmetry": 0.07}, "Te3": {"Vzz_1e21_V_per_m2": -12.4, "asymmetry": 0.07}, "Te4": {"Vzz_1e21_V_per_m2": -12.5, "asymmetry": 0.0}}}, "ground_state": {"method": "r²SCAN+rVV10", "program": "dft", "energy_above_hull_meV_per_atom": 36, "magnetic_order": "ferrimagnetic", "kind_of_order_is_decided_in_this_method": false}, "notes_on_the_results": {"notes": ["By Löwdin's projections, Nb1's d orbitals hold 4.33 electrons, and dxy + dx²−y² − (dxz + dyz)/2 − dz² is −0.20, with z along the axis of Vzz; Nb2's d orbitals hold 4.34 electrons, and dxy + dx²−y² − (dxz + dyz)/2 − dz² is −0.19, with z along the axis of Vzz; Nb3's d orbitals hold 4.33 electrons, and dxy + dx²−y² − (dxz + dyz)/2 − dz² is −0.20, with z along the axis of Vzz. These counts move charge from anions to cations, so they compare only between sites with like neighbours, and to about 0.03 electron. A positive imbalance makes Vzz more positive, but uneven p orbitals, which aren't counted, often outweigh it.", "The remaining notes are on the crystal's structure and ground state.", "The magnetic order is undecided, since the lowest states are too close to rank with confidence. DFT often gives a metal weak moments that the real one lacks, so this one's may not be real."]}, "run_times": {"this_property": ["r²SCAN+rVV10 single point with electric field gradients, 2 runs (18 atoms, spin-polarised): 2.0 min (400 k-points) and 2.6 min (192 k-points) on 16 vCPUs.", "r²SCAN+rVV10 single point (18 atoms, 192 k-points, spin-polarised): 2.7 min on 16 vCPUs (Intel Xeon).", "Together these used 2.0 vCPU-hours."]}}